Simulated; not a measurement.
{"what": "the Si 2p and O 1s XPS lines at a defect", "defect": "a vacancy of O", "passivant": "2 La in place of Hf and Zr beside it", "place": "0.3 Å into the orthorhombic Hf₀.₅Zr₀.₅O₂ from interface 1, orthorhombic Hf₀.₅Zr₀.₅O₂(100) under amorphous SiO₂", "stack": "orthorhombic Hf₀.₅Zr₀.₅O₂(100) on amorphous SiO₂", "series": ["XPS lines: the passivants of one O vacancy (at O233, a vacancy of O) in a stack of orthorhombic Hf₀.₅Zr₀.₅O₂(100) on amorphous SiO₂, by the passivant"], "model": "The clean cell has 261 atoms and is 11.3 × 11.3 Å in the plane. It repeats 13 Å of orthorhombic Hf₀.₅Zr₀.₅O₂ and 13 Å of amorphous SiO₂, with no vacuum. The periodic stack has 13 Å of orthorhombic Hf₀.₅Zr₀.₅O₂(100), at its own lattice, and 13 Å of amorphous SiO₂, with two abrupt interfaces and no hydrogen. The crystal's longest axis is normal to the interfaces, so it is polarised along them, and not across them. The glass was melted and quenched between the crystal's faces, with springs to keep the crystal whole, on the learned potential NEP89, and then annealed on the learned potential PET-MAD, while a restraint kept the layers from polarising along the normal. This one was chosen from 8 that r²SCAN relaxed, by their energies, gaps, built-in fields and odd coordinations. It was made with Hf, of which Zr then replaced half, in an ordered pattern. r²SCAN aged it by keeping whichever of 252 local disturbances lowered it, and relaxed its atoms and its period. It is one model of many possible local structures.", "method": "XPS binding energies by ΔSCF in VASP 6.6.1, with plane waves to 420 eV and PAW potentials, in the screened hybrid HSE06, the meta-GGA r²SCAN and the GGA PBEsol, each self-consistent. A binding energy is the total energy with one core electron taken from one atom, less the ground state's, with the atoms held. The valence electrons relax about the hole. The hole is spherical and has no spin, and the other core electrons are frozen, so there are no multiplets, spin–orbit splittings, satellites or widths. The structures were relaxed beforehand in our DFT code's HSE06. The runs have the one k-point (¼, ¼, ¼). The electron leaves the cell, and the hole's periodic images are removed by this study's own solution of Komsa and Pasquarello's model, with the layers' calculated optical permittivities. That leaves a lone hole at its nearest interface, with the thick layer on each side going on for ever, and with any layer of under 8.5 Å between them as it is. No layer has free carriers. The defect has the lowest form that a search found near its site, from starts that were built by rule or proposed by learned potentials. It's named as it was built, and its bonds show what it became. Only a few of the added and near atoms have a hole. Most near ones were picked for a bond to an added atom or for the largest change of their potential in our DFT code, so they aren't typical. Each charge has the spin that a search for lower electronic states found in our DFT code, and keeps it with the hole. Of the charges that stayed at the defect, those given are up to three that HSE06 has lowest as the Fermi level crosses the gap of orthorhombic Hf₀.₅Zr₀.₅O₂, with the one at its top, and the neutral one of a bare O vacancy. None under −4 was tried, and those over +4 only for some impurities and added protons. The defect's own images are removed by that model too, with static permittivities, and its cell is lined up with the clean stack at the far atoms. The PAW files are Hf_sv_GW, La, O, Si_GW and Zr_sv. VASP's warning from BRMIX comes once, as a charged cell's run starts from neutral atoms' densities, and is harmless there. Where mixing didn't settle, a run went on by direct minimisation, and any error from FEXCP is that first try's.", "known_errors": "Against measurements, this study's HSE06 values (r²SCAN's at metals) were off on average by 0.32 eV (28.4%) in 55 shifts of atoms at interfaces or defects (with the right sign in 50 of the 51 of 0.3 eV or more), 0.33 eV (12.1%) in 16 shifts between layers (with the right sign in 16 of the 16 of 0.3 eV or more) and 0.42 eV (42% of a typical shift of 1 eV) in 38 lines counted from another element's or from a metal's Fermi level. Our marks are 25% with nine right signs in ten for each of the first two groups, and 0.5 eV for the third. By those, the first misses. Without GeO₂'s values, whose miss led us to change Ge's PAW file, the first group was 0.29 eV (26.6%) off, and the first misses. 49 more measured values have no calculated one. A measured peak's assignment to a bonding is itself often inferred, and some were measured on another shell, as Ga's and Ge's 3d. Of the shifts in the first two groups, Si's 36 were 0.20 eV (10.8%) off; O's 12 were 0.50 eV (32.1%) off. As a test of the frozen core, HSE06's shifts between gas molecules were set against all-electron ΔSCF in PySCF: Si 2p was, on average over 5 shifts, 0.26 eV (12%) too large; O 1s was, on average over 15 shifts, 0.02 eV (1%) off. In r²SCAN, a cell of twice the area moved six shifts in three clean stacks by up to 0.04 eV (4% of a shift of 1 eV), and a 4 × 4 mesh of k-points by up to 0.01. A shift between two layers includes this model's interface dipole. Its error can only be judged from the band offsets, which have the functional's own error too. Over this study's defects the size checks average 0.02, 0.03 and 0.07 eV at charges 0, ±1 and ±2 (about 9, 3 and 6% of the initial-state changes), though far-reaching forms have none. At ±3 and ±4, where few have one, the correction for the defect's images averages 0.4 eV (25%). No higher charge has one, so those are the least sure. ", "notes": ["With the defect in charge 0, O135 lies 1.3 Å from its own site in the clean stack; 5 bonds beyond the defect's own atoms have formed or broken, so the changes include a rearrangement of the stack.", "No hole was made on La, as in tests that pulled its empty 4f shell under the filled levels, and didn't converge."], "conventions": "A shift is positive where the binding energy is higher, and counts from a layer's mean line in the clean stack: Si 2p from that of the amorphous SiO₂ and O 1s from that of the orthorhombic Hf₀.₅Zr₀.₅O₂. A mean line is that of the layer's regular inner atoms, with their mean initial state and the mean screening of up to three of them. A shift's initial-state part is that of the core's Kohn–Sham level in the ground state, and its final-state part is the rest, which comes from how the hole is screened. Each binding energy is calculated as a difference from the same line in a gas, and put on an absolute scale by the measured Si 2p at 107.3 eV in SiH₄ (as given in Ozaki, arXiv:1607.05544, 2016) and O 1s at 539.9 eV in H₂O (as given in Huang, J. Chem. Theory Comput., 20, 7990, 2024). A shift uses no measured value. The valence edge of orthorhombic Hf₀.₅Zr₀.₅O₂ is its bulk's, at the layer's middle in the clean stack, in each functional's own bands, and a crystal's includes spin–orbit coupling. Its distance from this cell's last filled level is our DFT code's, with r²SCAN's for PBEsol. A measurement from the Fermi level is higher by that level's height over the edge. An IAO charge is an atom's charge in our DFT code's intrinsic atomic orbitals, in HSE06, without the hole. Atoms keep their numbers in the clean stack. A depth counts from the plane that divides two layers, which an interface's own atoms can lie on either side of. Interface 1 is orthorhombic Hf₀.₅Zr₀.₅O₂(100) under amorphous SiO₂. Interface 2 is orthorhombic Hf₀.₅Zr₀.₅O₂(100) over amorphous SiO₂. Added atoms follow the last. A change is an atom's binding energy with the defect, less its own in the clean stack. Places in Å count from the defect's centre, with z across the layers.", "mean_lines_of_the_clean_stack": [{"line": "O 1s", "layer": "orthorhombic Hf₀.₅Zr₀.₅O₂", "inner_atoms": 46, "of_which_a_hole_counts_in_the_mean": 3, "shift_eV": "the zero", "O 1s binding energy from the valence edge of orthorhombic Hf₀.₅Zr₀.₅O₂, eV": {"HSE06": 527.29, "r²SCAN": 527.99, "PBEsol": 528.4}, "standard_deviation_of_their_initial_state_shifts_in_PBEsol_eV": 0.2, "slope_of_the_layer's_initial_state_shifts_along_z_in_PBEsol_eV_per_nm": 0.14, "part of the line that is screening by the other layers, in the continuum model, eV": 0.05}, {"line": "Si 2p", "layer": "amorphous SiO₂", "inner_atoms": 22, "of_which_a_hole_counts_in_the_mean": 3, "shift_eV": "the zero", "Si 2p binding energy from the valence edge of orthorhombic Hf₀.₅Zr₀.₅O₂, eV": {"HSE06": 100.08, "r²SCAN": 100.8, "PBEsol": 100.9}, "standard_deviation_of_their_initial_state_shifts_in_PBEsol_eV": 0.19, "slope_of_the_layer's_initial_state_shifts_along_z_in_PBEsol_eV_per_nm": -0.28, "part of the line that is screening by the other layers, in the continuum model, eV": -0.11}, {"line": "O 1s", "layer": "amorphous SiO₂", "inner_atoms": 40, "of_which_a_hole_counts_in_the_mean": 3, "shift_eV": {"HSE06": 1.84, "r²SCAN": 1.93, "PBEsol": 1.84}, "O 1s binding energy from the valence edge of orthorhombic Hf₀.₅Zr₀.₅O₂, eV": {"HSE06": 529.13, "r²SCAN": 529.92, "PBEsol": 530.24}, "standard_deviation_of_their_initial_state_shifts_in_PBEsol_eV": 0.16, "slope_of_the_layer's_initial_state_shifts_along_z_in_PBEsol_eV_per_nm": -0.28, "part of the line that is screening by the other layers, in the continuum model, eV": -0.11}], "the_same_atoms_in_the_clean_stack": [{"atom": "Si169", "place": "0.4 Å into the amorphous SiO₂ from interface 1", "bonds_angstrom": {"O254": 1.568, "O233": 1.604, "O214": 1.607, "O242": 1.668}, "iao_charge": 1.77, "Si 2p shift, eV": {"HSE06": -0.09, "r²SCAN": -0.15, "PBEsol": -0.18}, "parts_of_PBEsol's_shift_eV": {"initial_state": 0.33, "final_state": -0.51}}, {"atom": "O135", "place": "0.8 Å into the amorphous SiO₂ from interface 1", "bonds_angstrom": {"Si159": 1.597, "Hf50": 2.052}, "bond_angles_degrees": [100], "iao_charge": -0.88, "O 1s shift, eV": {"HSE06": -0.32, "r²SCAN": -0.27, "PBEsol": -0.28}, "parts_of_PBEsol's_shift_eV": {"initial_state": -1.06, "final_state": 0.78}}, {"atom": "O242", "place": "0.3 Å into the amorphous SiO₂ from interface 1", "bonds_angstrom": {"Si169": 1.668, "Si154": 1.704, "Zr44": 2.482, "Hf50": 2.532}, "iao_charge": -0.88, "O 1s shift, eV": {"HSE06": 2.56, "r²SCAN": 2.57, "PBEsol": 2.43}, "parts_of_PBEsol's_shift_eV": {"initial_state": 1.43, "final_state": 1.0}}], "with_the_defect": [{"charge": "0", "net_spin_moment_mu_B": 0, "Fermi levels at which our DFT code's HSE06 has it lowest of the charges that stayed at the defect, in eV over the valence edge of orthorhombic Hf₀.₅Zr₀.₅O₂ where that layer comes nearest, in a gap of 5.57 eV": [0.0, 4.83], "place": "0.8 Å into the orthorhombic Hf₀.₅Zr₀.₅O₂ from interface 1", "new_bonds_angstrom": {"Zr45–O126": 2.77, "Hf49–O250": 2.27, "Hf50–O92": 2.5, "O97–La263": 2.28, "O103–La262": 2.67, "O103–La263": 2.37, "O117–La262": 2.38, "O119–La263": 2.51, "O121–La262": 2.27, "O126–La263": 2.36, "O135–Si169": 1.6, "O145–La263": 2.89, "O225–La262": 2.31, "O242–La263": 2.48, "O243–La262": 2.16, "O250–La263": 2.29, "O254–La262": 3.03}, "broken_bonds_angstrom": {"Hf50–O135": 3.44, "Hf50–O242": 3.16}, "atoms_with_a_hole": [{"atom": "Si169", "which": "3.0 Å from the defect's centre", "place": "1.0 Å into the amorphous SiO₂ from interface 1", "bonds_angstrom": {"O135": 1.605, "O214": 1.614, "O254": 1.623, "O242": 1.645}, "iao_charge": 1.75, "Si 2p shift, eV": {"HSE06": 0.51, "r²SCAN": 0.43, "PBEsol": 0.37}, "parts_of_PBEsol's_shift_eV": {"initial_state": 0.78, "final_state": -0.41}, "change_eV": {"HSE06": 0.6, "r²SCAN": 0.58, "PBEsol": 0.54}, "parts_of_PBEsol's_change_eV": {"initial_state": 0.46, "final_state": 0.08}}, {"atom": "O135", "which": "4.6 Å from the defect's centre", "place": "1.8 Å into the amorphous SiO₂ from interface 1", "bonds_angstrom": {"Si169": 1.605, "Si159": 1.667}, "bond_angles_degrees": [119], "iao_charge": -0.9, "O 1s shift, eV": {"HSE06": 2.06, "r²SCAN": 2.1, "PBEsol": 1.95}, "parts_of_PBEsol's_shift_eV": {"initial_state": 0.57, "final_state": 1.38}, "change_eV": {"HSE06": 2.38, "r²SCAN": 2.36, "PBEsol": 2.24}, "parts_of_PBEsol's_change_eV": {"initial_state": 1.63, "final_state": 0.61}}, {"atom": "O242", "which": "bonded to the added La", "place": "0.6 Å into the amorphous SiO₂ from interface 1", "bonds_angstrom": {"Si169": 1.645, "Si154": 1.676, "La263": 2.479}, "bond_angles_degrees": [104, 126, 130], "iao_charge": -0.88, "O 1s shift, eV": {"HSE06": 2.52, "r²SCAN": 2.52, "PBEsol": 2.36}, "parts_of_PBEsol's_shift_eV": {"initial_state": 1.16, "final_state": 1.2}, "change_eV": {"HSE06": -0.04, "r²SCAN": -0.06, "PBEsol": -0.07}, "parts_of_PBEsol's_change_eV": {"initial_state": -0.27, "final_state": 0.2}}], "near_atoms_angstrom": {"La262": [-1.69, -0.56, 0.01], "O103": [0.08, 0.07, -1.89], "La263": [1.96, 0.37, -0.49], "O126": [1.54, -1.91, -0.93], "O242": [1.3, 1.8, 1.43], "O225": [-0.76, -2.39, 1.07], "O254": [-0.94, 1.09, 2.45], "O214": [-0.85, 2.75, 0.41], "O117": [-1.22, -2.13, -1.71], "Si169": [-0.18, 2.39, 1.84], "O119": [1.13, 2.37, -1.75], "O121": [-2.8, 1.09, -1.07], "O250": [2.9, -0.94, 1.13], "Hf40": [0.58, -1.7, -2.87], "O243": [-3.47, -1.71, 0.42], "O97": [3.14, 0.82, -2.39], "Si154": [2.71, 1.99, 2.3], "Si177": [-1.56, -3.47, 1.97], "O145": [3.83, 1.78, 1.2], "O135": [0.13, 3.73, 2.67], "O98": [-3.8, -1.34, -2.3], "O128": [4.06, 3.05, -1.06]}, "PBEsol's initial-state changes of the near atoms' lines, with no hole, eV": {"O103 1s": -0.18, "O126 1s": -0.41, "O242 1s": -0.27, "O225 1s": -0.13, "O254 1s": 0.83, "O214 1s": 0.55, "O117 1s": -0.58, "Si169 2p": 0.46, "O119 1s": 0.04, "O121 1s": -0.13, "O250 1s": -0.29, "Hf40 4f": -0.07, "O243 1s": -0.43, "O97 1s": -0.36, "Si154 2p": 0.12, "Si177 2p": -0.14, "O145 1s": 0.47, "O98 1s": -0.33, "O128 1s": 0.09}}, {"charge": "−2", "net_spin_moment_mu_B": 0, "Fermi levels at which our DFT code's HSE06 has it lowest of the charges that stayed at the defect, in eV over the valence edge of orthorhombic Hf₀.₅Zr₀.₅O₂ where that layer comes nearest, in a gap of 5.57 eV": [4.84, 5.57], "place": "0.8 Å into the orthorhombic Hf₀.₅Zr₀.₅O₂ from interface 1", "new_bonds_angstrom": {"Zr45–O126": 2.77, "Hf49–O250": 2.27, "O97–La263": 2.32, "O103–La262": 2.68, "O103–La263": 2.35, "O117–La262": 2.43, "O119–La263": 2.5, "O121–La262": 2.29, "O126–La263": 2.43, "O145–La263": 2.87, "O225–La262": 2.33, "O242–La263": 2.46, "O243–La262": 2.18, "O250–La263": 2.27, "O254–La262": 2.52}, "atoms_with_a_hole": [{"atom": "Si169", "which": "3.2 Å from the defect's centre", "place": "1.1 Å into the amorphous SiO₂ from interface 1", "bonds_angstrom": {"O214": 1.736, "O242": 1.864, "O254": 1.928}, "bond_angles_degrees": [85, 85, 98], "iao_charge": 0.79, "Si 2p shift, eV": {"HSE06": -2.35, "r²SCAN": -2.5, "PBEsol": -2.24}, "parts_of_PBEsol's_shift_eV": {"initial_state": -1.47, "final_state": -0.77}, "change_eV": {"HSE06": -2.27, "r²SCAN": -2.35, "PBEsol": -2.06}, "parts_of_PBEsol's_change_eV": {"initial_state": -1.8, "final_state": -0.26}}, {"atom": "O135", "which": "4.8 Å from the defect's centre", "place": "0.8 Å into the amorphous SiO₂ from interface 1", "bonds_angstrom": {"Si159": 1.621, "Hf50": 2.108}, "bond_angles_degrees": [100], "iao_charge": -0.86, "O 1s shift, eV": {"HSE06": -0.35, "r²SCAN": -0.28, "PBEsol": -0.25}, "parts_of_PBEsol's_shift_eV": {"initial_state": -0.87, "final_state": 0.62}, "change_eV": {"HSE06": -0.03, "r²SCAN": -0.01, "PBEsol": 0.04}, "parts_of_PBEsol's_change_eV": {"initial_state": 0.2, "final_state": -0.16}}, {"atom": "O242", "which": "bonded to the added La", "place": "0.5 Å into the amorphous SiO₂ from interface 1", "bonds_angstrom": {"Si154": 1.653, "Si169": 1.864, "La263": 2.458, "Hf50": 2.576}, "iao_charge": -0.84, "O 1s shift, eV": {"HSE06": 0.84, "r²SCAN": 0.89, "PBEsol": 0.84}, "parts_of_PBEsol's_shift_eV": {"initial_state": 0.15, "final_state": 0.69}, "change_eV": {"HSE06": -1.72, "r²SCAN": -1.69, "PBEsol": -1.59}, "parts_of_PBEsol's_change_eV": {"initial_state": -1.28, "final_state": -0.31}}], "near_atoms_angstrom": {"La262": [-1.63, -0.59, 0.01], "O103": [0.08, 0.06, -1.94], "La263": [1.85, 0.43, -0.44], "O254": [-0.68, 0.55, 2.06], "O126": [1.58, -1.93, -0.96], "O242": [1.23, 2.07, 1.29], "O225": [-0.66, -2.47, 1.0], "O214": [-0.91, 2.64, 0.26], "O117": [-1.14, -2.2, -1.73], "Si169": [-0.47, 2.46, 1.93], "O119": [1.11, 2.45, -1.71], "O121": [-2.88, 1.02, -1.03], "O250": [2.99, -0.89, 1.02], "Hf40": [0.63, -1.73, -2.87], "Si162": [-0.76, 0.24, 3.65], "O243": [-3.42, -1.77, 0.4], "O97": [3.12, 0.81, -2.35], "Si154": [2.61, 2.12, 2.2], "Si177": [-1.43, -3.53, 1.95], "O145": [3.79, 1.83, 1.15], "O98": [-3.74, -1.37, -2.34], "O135": [0.35, 4.48, 1.64]}, "PBEsol's initial-state changes of the near atoms' lines, with no hole, eV": {"O103 1s": -0.46, "O254 1s": -0.97, "O126 1s": -0.76, "O242 1s": -1.28, "O225 1s": -0.6, "O214 1s": -0.61, "O117 1s": -0.94, "Si169 2p": -1.8, "O119 1s": -0.47, "O121 1s": -0.56, "O250 1s": -0.64, "Hf40 4f": -0.34, "Si162 2p": -0.39, "O243 1s": -0.83, "O97 1s": -0.63, "Si154 2p": -0.57, "Si177 2p": -0.48, "O145 1s": -0.02, "O98 1s": -0.61}}], "agreement_of_the_functionals_on_the_changes": {"margin": 0.1, "all methods": {"on_each_atom's_sign": {"agree": 4, "disagree": 0, "too_close_to_tell": 2}, "on_each_pair's_order": {"agree": 14, "disagree": 0, "too_close_to_tell": 1}}, "r²SCAN against HSE06": {"on_each_atom's_sign": {"agree": 4, "disagree": 0, "too_close_to_tell": 2}, "on_each_pair's_order": {"agree": 14, "disagree": 0, "too_close_to_tell": 1}, "mean_difference": -0.015, "mean_absolute_difference_as_percent_of_the_mean_size": 2.7, "mean_absolute_difference_in_changes_between_atoms_as_percent_of_their_mean_size": 2.2}, "PBEsol against HSE06": {"on_each_atom's_sign": {"agree": 4, "disagree": 0, "too_close_to_tell": 2}, "on_each_pair's_order": {"agree": 14, "disagree": 0, "too_close_to_tell": 1}, "mean_difference": 0.03, "mean_absolute_difference_as_percent_of_the_mean_size": 9.1, "mean_absolute_difference_in_changes_between_atoms_as_percent_of_their_mean_size": 8.0}}, "median minutes for one hole on 32 CPUs, with each functional starting from the last one's orbitals": {"PBEsol": 6.7, "r²SCAN": 7.5, "HSE06": 43.7}, "run_times": ["single points of the ground state in VASP, in PBEsol, then r²SCAN, then HSE06, 3 runs (260 to 261 atoms): 3,611 to 6,824 s each on 32 vCPUs (AMD EPYC, Intel Xeon).", "single points with a core hole in VASP, in PBEsol, then r²SCAN, then HSE06, 18 runs (260 to 261 atoms): 2,404 to 5,222 s each on 32 vCPUs (AMD EPYC, Intel Xeon)."]}